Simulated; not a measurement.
{"material": "β-Ga₂O₃/β-In₀.₂₅Ga₁.₇₅O₃ on β-Al₀.₂₅Ga₁.₇₅O₃(−201)", "family": "junctions of β-Ga₂O₃'s alloys", "design": {"substrate": "beta-Al0.25Ga1.75O3", "face": "-201", "first": "beta-Ga2O3", "second": "beta-In0.25Ga1.75O3"}, "junction": "β-Ga₂O₃/β-In₀.₂₅Ga₁.₇₅O₃ on β-Al₀.₂₅Ga₁.₇₅O₃(−201)", "structure": "β-gallia", "substrate": "β-Al₀.₂₅Ga₁.₇₅O₃", "face": "(−201)", "method": {"program": "dft", "version": "0.2.0 for most permittivities and relaxations of superlattices", "settings": "PAW at 520 eV. Each layer is relaxed in r²SCAN as a strained bulk crystal. Its band edges are those of a dielectric-dependent hybrid, which is PBE0 with its share of exact exchange set once to the inverse of the layer's electronic permittivity in r²SCAN. r²SCAN adds the shifts from a finer k-mesh and from spin–orbit coupling. The potentials at the atoms of an r²SCAN superlattice line up the two layers, whose middles are held while the interfaces relax, and the barriers are the mean of its two interfaces'."}, "check_against_measurements": {"summary": "The barrier for electrons was compared with 10 measured junctions of β-(Al,Ga)₂O₃ on β-Ga₂O₃ (Bhuiyan et al., 2020, 2021 and 2023; Wakabayashi et al., 2018), each a valence offset from photoemission plus measured gaps, with up to 52% Al, which was rounded to eighths. Its mean error was 0.07 eV in a value and 0.12 eV in a change between two junctions, but nine of the ten come from one laboratory and are uncertain by 0.15 to 0.2 eV, and four are on (100), which isn't offered here since its calculated value depends by up to 0.2 eV on where the alloy's cell is cut. The barrier for holes, on which the type of alignment rests, failed its check, and the face's effect, alloys with In or more Al, other substrates and the gaps are unchecked.", "properties": {"barrier for electrons": {"bar": "met", "least_change_taken_as_resolved": "0.2 eV"}}, "failed": {"barrier for holes": "an error in a change of 0.133 eV, against a bar of 0.06 and 0.125 for predicting no change"}}, "warnings": "An alloy is one small ordered cell, the interfaces are undoped, and the atoms don't vibrate. Whether a layer could be grown, or would relax its strain, separate or take another structure, is untested.", "definitions": "The barrier for electrons is the second layer's conduction edge less the first's, and that for holes is the first's valence edge less the second's. Of the four methods, the last is the result, and the only one that the check against measurements speaks of. The substrate only sets the lattice in the plane. Strain is positive under tension, against a lattice that in an alloy is interpolated linearly between calculated ones.", "barriers_from_the_first_layer_into_the_second_eV": {"r²SCAN": {"electrons": -0.026, "holes": -0.149}, "HSE06": {"electrons": -0.041, "holes": -0.156}, "dielectric-dependent hybrid": {"electrons": -0.049, "holes": -0.167}, "that hybrid with spin–orbit coupling": {"electrons": -0.049, "holes": -0.168}}, "calculated_alignment": "between straddling and staggered, as one barrier is under 0.1 eV", "layers": [{"material": "β-Ga₂O₃", "is_an_ordered_model_of_an_alloy": false, "strains_along_the_cell_vectors_in_the_plane_percent": [-0.47, -0.53], "principal_strains_in_the_plane_percent": [-0.53, -0.47], "strain_along_the_growth_percent": 0.39, "mean_bonds_A": {"Ga–O": 1.993, "Ga–O in tetrahedra": 1.842}, "electronic_permittivity_r2scan": 3.76, "share_of_exact_exchange": 0.266, "orbitals_of_the_edges_r2scan": {"valence": {"O 2p": 0.986, "Ga 3d": 0.007}, "conduction": {"O 2s": 0.32, "O 2p": 0.009, "Ga 4s": 0.658, "Ga 4p": 0.013}}, "gap_eV": {"r²SCAN": 3.064, "HSE06": 4.227, "dielectric-dependent hybrid": 5.117, "that hybrid with spin–orbit coupling": 5.118}, "structure_before_relaxing_A": {"symbols": ["O", "O", "O", "O", "O", "O", "O", "O", "O", "O", "O", "O", "Ga", "Ga", "Ga", "Ga", "Ga", "Ga", "Ga", "Ga"], "cell": [[14.667511, 0.0, 0.0], [0.0, 3.023, 0.0], [3.436905, 0.0, 4.704784]], "positions": [[3.283288, 0.0, 1.020938], [10.617044, 1.5115, 1.020938], [13.003491, 0.0, 1.035052], [5.669735, 1.5115, 1.035052], [8.185865, 0.0, 1.246768], [15.519621, 1.5115, 1.246768], [9.918551, 0.0, 3.458016], [2.584795, 1.5115, 3.458016], [5.100925, 0.0, 3.669731], [12.434681, 1.5115, 3.669731], [14.821129, 0.0, 3.683846], [7.487373, 1.5115, 3.683846], [5.007575, 0.0, 0.028229], [12.341331, 1.5115, 0.028229], [13.096841, 0.0, 4.676555], [5.763085, 1.5115, 4.676555], [14.670644, 0.0, 1.811342], [7.336888, 1.5115, 1.811342], [3.433773, 0.0, 2.893442], [10.767528, 1.5115, 2.893442]]}, "structure_after_relaxing_A": {"symbols": ["O", "O", "O", "O", "O", "O", "O", "O", "O", "O", "O", "O", "Ga", "Ga", "Ga", "Ga", "Ga", "Ga", "Ga", "Ga"], "cell": [[14.667511, 0.0, 0.0], [0.0, 3.023, 0.0], [3.411629, 0.0, 4.708847]], "positions": [[3.278604, 0.0, 1.019244], [10.61236, 1.5115, 1.019244], [13.001489, 0.0, 1.038596], [5.667734, 1.5115, 1.038596], [8.178199, 0.0, 1.242697], [15.511955, 1.5115, 1.242697], [9.900941, 0.0, 3.466151], [2.567186, 1.5115, 3.466151], [5.077651, -0.0, 3.670251], [12.411407, 1.5115, 3.670251], [14.800536, 0.0, 3.689603], [7.466781, 1.5115, 3.689603], [5.018521, 0.0, 0.01266], [12.352277, 1.5115, 0.01266], [13.060619, 0.0, 4.696187], [5.726863, 1.5115, 4.696187], [14.653592, 0.0, 1.829856], [7.319836, 1.5115, 1.829856], [3.425548, 0.0, 2.878992], [10.759304, 1.5115, 2.878992]]}}, {"material": "β-In₀.₂₅Ga₁.₇₅O₃", "is_an_ordered_model_of_an_alloy": true, "strains_along_the_cell_vectors_in_the_plane_percent": [-2.19, -2.04], "principal_strains_in_the_plane_percent": [-2.19, -2.04], "strain_along_the_growth_percent": 1.91, "mean_bonds_A": {"In–O": 2.128, "Ga–O": 1.994, "Ga–O in tetrahedra": 1.839}, "electronic_permittivity_r2scan": 3.79, "share_of_exact_exchange": 0.264, "orbitals_of_the_edges_r2scan": {"valence": {"O 2p": 0.982, "Ga 3d": 0.007}, "conduction": {"O 2s": 0.313, "O 2p": 0.015, "In 5s": 0.106, "Ga 4s": 0.548, "Ga 4p": 0.016}}, "gap_eV": {"r²SCAN": 2.889, "HSE06": 4.031, "dielectric-dependent hybrid": 4.901, "that hybrid with spin–orbit coupling": 4.901}, "structure_before_relaxing_A": {"symbols": ["O", "O", "O", "O", "O", "O", "O", "O", "O", "O", "O", "O", "In", "Ga", "Ga", "Ga", "Ga", "Ga", "Ga", "Ga"], "cell": [[14.667511, 0.0, 0.0], [0.0, 3.023, 0.0], [3.506029, 0.0, 4.790785]], "positions": [[3.298288, 0.0, 1.0396], [10.632043, 1.5115, 1.0396], [13.018698, 0.0, 1.053973], [5.684943, 1.5115, 1.053973], [8.204183, 0.0, 1.269558], [15.537939, 1.5115, 1.269558], [9.969357, 0.0, 3.521227], [2.635602, 1.5115, 3.521227], [5.154842, 0.0, 3.736812], [12.488598, 1.5115, 3.736812], [14.875253, 0.0, 3.751185], [7.541497, 1.5115, 3.751185], [5.00799, 0.0, 0.028745], [12.341746, 1.5115, 0.028745], [13.165551, 0.0, 4.76204], [5.831795, 1.5115, 4.76204], [14.697257, 0.0, 1.844452], [7.363501, 1.5115, 1.844452], [3.476284, 0.0, 2.946333], [10.81004, 1.5115, 2.946333]]}, "structure_after_relaxing_A": {"symbols": ["O", "O", "O", "O", "O", "O", "O", "O", "O", "O", "O", "O", "In", "Ga", "Ga", "Ga", "Ga", "Ga", "Ga", "Ga"], "cell": [[14.667511, 0.0, 0.0], [0.0, 3.023, 0.0], [3.421086, 0.0, 4.819882]], "positions": [[3.14683, 0.0, 1.083077], [10.636065, 1.5115, 0.989671], [12.963496, 0.0, 1.070389], [5.709216, 1.5115, 1.266816], [8.230592, 0.0, 1.253934], [15.43497, 1.5115, 1.30459], [10.06194, 0.0, 3.427235], [2.549577, 1.5115, 3.549023], [4.990036, 0.0, 3.824551], [12.495721, 1.5115, 3.738158], [14.828094, 0.0, 3.769343], [7.385402, 1.5115, 3.739913], [5.056982, 0.0, 0.005812], [12.36252, 1.5115, -0.014909], [13.107216, 0.0, 4.789864], [5.62404, 1.5115, 4.834622], [14.603694, 0.0, 1.910094], [7.403993, 1.5115, 1.892678], [3.384743, 0.0, 2.935049], [10.910843, 1.5115, 2.828916]]}}], "superlattice": {"thicknesses_A": {"β-Ga₂O₃": 14.1, "β-In₀.₂₅Ga₁.₇₅O₃": 14.5}, "atoms_held": [1, 4, 7, 10, 13, 16, 19, 22, 25, 28, 31, 34, 37, 40, 43, 46, 49, 52, 55, 58, 61, 64, 67, 70, 73, 76, 79, 82, 85, 88, 91, 94, 97, 100, 103, 106, 109, 112, 115, 118], "structure_before_relaxing_A": {"symbols": ["O", "O", "O", "O", "O", "O", "O", "O", "O", "O", "O", "O", "O", "O", "O", "O", "O", "O", "O", "O", "O", "O", "O", "O", "O", "O", "O", "O", "O", "O", "O", "O", "O", "O", "O", "O", "Ga", "Ga", "Ga", "Ga", "Ga", "Ga", "Ga", "Ga", "Ga", "Ga", "Ga", "Ga", "Ga", "Ga", "Ga", "Ga", "Ga", "Ga", "Ga", "Ga", "Ga", "Ga", "Ga", "Ga", "O", "O", "O", "O", "O", "O", "O", "O", "O", "O", "O", "O", "O", "O", "O", "O", "O", "O", "O", "O", "O", "O", "O", "O", "O", "O", "O", "O", "O", "O", "O", "O", "O", "O", "O", "O", "In", "In", "In", "Ga", "Ga", "Ga", "Ga", "Ga", "Ga", "Ga", "Ga", "Ga", "Ga", "Ga", "Ga", "Ga", "Ga", "Ga", "Ga", "Ga", "Ga", "Ga", "Ga", "Ga"], "cell": [[14.667511, 0.0, 0.0], [0.0, 3.023, 0.0], [5.830634, 0.0, 28.586187]], "positions": [[3.278604, 0.0, 1.019244], [6.690233, 0.0, 5.728091], [10.101862, 0.0, 10.436938], [10.61236, 1.5115, 1.019244], [14.023989, 1.5115, 5.728091], [2.768107, 1.5115, 10.436938], [13.001489, 0.0, 1.038596], [1.745607, 0.0, 5.747443], [5.157236, 0.0, 10.45629], [5.667734, 1.5115, 1.038596], [9.079363, 1.5115, 5.747443], [12.490992, 1.5115, 10.45629], [8.178199, 0.0, 1.242697], [11.589828, 0.0, 5.951544], [15.001457, 0.0, 10.660391], [0.844444, 1.5115, 1.242697], [4.256073, 1.5115, 5.951544], [7.667702, 1.5115, 10.660391], [9.900941, 0.0, 3.466151], [13.31257, 0.0, 8.174998], [16.724199, 0.0, 12.883845], [2.567186, 1.5115, 3.466151], [5.978815, 1.5115, 8.174998], [9.390444, 1.5115, 12.883845], [5.077651, 0.0, 3.670251], [8.48928, 0.0, 8.379098], [11.900909, 0.0, 13.087945], [12.411407, 1.5115, 3.670251], [15.823036, 1.5115, 8.379098], [4.567154, 1.5115, 13.087945], [14.800536, 0.0, 3.689603], [3.544654, 0.0, 8.39845], [6.956283, 0.0, 13.107297], [7.466781, 1.5115, 3.689603], [10.87841, 1.5115, 8.39845], [14.290039, 1.5115, 13.107297], [5.018521, 0.0, 0.01266], [8.43015, 0.0, 4.721507], [11.841779, 0.0, 9.430354], [12.352277, 1.5115, 0.01266], [1.096395, 1.5115, 4.721507], [4.508024, 1.5115, 9.430354], [13.060619, 0.0, 4.696187], [16.472248, 0.0, 9.405034], [5.216366, 0.0, 14.113881], [5.726863, 1.5115, 4.696187], [9.138492, 1.5115, 9.405034], [12.550121, 1.5115, 14.113881], [14.653592, 0.0, 1.829856], [3.39771, 0.0, 6.538703], [6.809339, 0.0, 11.24755], [7.319836, 1.5115, 1.829856], [10.731465, 1.5115, 6.538703], [14.143094, 1.5115, 11.24755], [3.425548, 0.0, 2.878992], [6.837177, 0.0, 7.587839], [10.248806, 0.0, 12.296686], [10.759304, 1.5115, 2.878992], [14.170933, 1.5115, 7.587839], [2.915051, 1.5115, 12.296686], [13.381717, 0.0, 15.209618], [16.802803, 0.0, 20.0295], [5.556378, 0.0, 24.849382], [6.203441, 1.5115, 15.116212], [9.624527, 1.5115, 19.936094], [13.045613, 1.5115, 24.755976], [8.530872, 0.0, 15.19693], [11.951958, 0.0, 20.016812], [15.373044, 0.0, 24.836694], [15.944103, 1.5115, 15.393357], [4.697678, 1.5115, 20.213239], [8.118764, 1.5115, 25.033121], [3.797968, 0.0, 15.380475], [7.219054, 0.0, 20.200357], [10.64014, 0.0, 25.020239], [11.002346, 1.5115, 15.431131], [14.423432, 1.5115, 20.251013], [17.844518, 1.5115, 25.070895], [5.629316, 0.0, 17.553776], [9.050402, 0.0, 22.373658], [12.471488, 0.0, 27.19354], [12.784464, 1.5115, 17.675564], [16.20555, 1.5115, 22.495446], [19.626636, 1.5115, 27.315328], [15.224923, 0.0, 17.951092], [18.646009, 0.0, 22.770974], [7.399584, 0.0, 27.590856], [8.063097, 1.5115, 17.864699], [11.484183, 1.5115, 22.684581], [14.905269, 1.5115, 27.504463], [10.39547, 0.0, 17.895884], [13.816556, 0.0, 22.715766], [17.237642, 0.0, 27.535648], [17.620289, 1.5115, 17.866454], [6.373864, 1.5115, 22.686336], [9.79495, 1.5115, 27.506218], [15.291869, 0.0, 14.132353], [4.045444, 0.0, 18.952235], [7.46653, 0.0, 23.772117], [7.929896, 1.5115, 14.111632], [11.350982, 1.5115, 18.931514], [14.772068, 1.5115, 23.751396], [8.674592, 0.0, 18.916405], [12.095678, 0.0, 23.736287], [15.516764, 0.0, 28.556169], [15.858927, 1.5115, 18.961163], [19.280013, 1.5115, 23.781045], [2.202954, 1.5115, 0.01474], [10.17107, 0.0, 16.036635], [13.592156, 0.0, 20.856517], [17.013242, 0.0, 25.676399], [17.63888, 1.5115, 16.019219], [6.392455, 1.5115, 20.839101], [9.813541, 1.5115, 25.658983], [13.61963, 0.0, 17.06159], [17.040716, 0.0, 21.881472], [5.794291, 0.0, 26.701354], [6.478219, 1.5115, 16.955457], [9.899305, 1.5115, 21.775339], [13.320391, 1.5115, 26.595221]]}, "structure_after_relaxing_A": {"symbols": ["O", "O", "O", "O", "O", "O", "O", "O", "O", "O", "O", "O", "O", "O", "O", "O", "O", "O", "O", "O", "O", "O", "O", "O", "O", "O", "O", "O", "O", "O", "O", "O", "O", "O", "O", "O", "Ga", "Ga", "Ga", "Ga", "Ga", "Ga", "Ga", "Ga", "Ga", "Ga", "Ga", "Ga", "Ga", "Ga", "Ga", "Ga", "Ga", "Ga", "Ga", "Ga", "Ga", "Ga", "Ga", "Ga", "O", "O", "O", "O", "O", "O", "O", "O", "O", "O", "O", "O", "O", "O", "O", "O", "O", "O", "O", "O", "O", "O", "O", "O", "O", "O", "O", "O", "O", "O", "O", "O", "O", "O", "O", "O", "In", "In", "In", "Ga", "Ga", "Ga", "Ga", "Ga", "Ga", "Ga", "Ga", "Ga", "Ga", "Ga", "Ga", "Ga", "Ga", "Ga", "Ga", "Ga", "Ga", "Ga", "Ga", "Ga"], "cell": [[14.667511, 0.0, 0.0], [0.0, 3.023, 0.0], [5.830634, 0.0, 28.586187]], "positions": [[3.283996, 0.0, 0.986184], [6.690233, 0.0, 5.728091], [10.094108, -0.0, 10.436323], [10.598974, 1.5115, 0.994025], [14.023989, 1.5115, 5.728091], [2.780029, 1.5115, 10.402145], [12.990635, 0.0, 1.014336], [1.745607, 0.0, 5.747443], [5.144983, -0.0, 10.471914], [5.687009, 1.5115, 1.0044], [9.079363, 1.5115, 5.747443], [12.470258, 1.5115, 10.445721], [8.178035, 0.0, 1.217057], [11.589828, 0.0, 5.951544], [15.006189, -0.0, 10.674428], [0.843016, 1.5115, 1.23744], [4.256073, 1.5115, 5.951544], [7.658239, 1.5115, 10.654263], [9.894217, 0.0, 3.453696], [13.31257, 0.0, 8.174998], [16.886371, 0.0, 12.819732], [2.567584, 1.5115, 3.457538], [5.978815, 1.5115, 8.174998], [9.380528, 1.5115, 12.884312], [5.067789, 0.0, 3.658951], [8.48928, 0.0, 8.379098], [11.834268, -0.0, 13.148016], [12.398649, 1.5115, 3.665158], [15.823036, 1.5115, 8.379098], [4.660357, 1.5115, 13.098137], [14.794184, 0.0, 3.681476], [3.544654, 0.0, 8.39845], [6.997691, 0.0, 13.111479], [7.463461, 1.5115, 3.680734], [10.87841, 1.5115, 8.39845], [14.163174, 1.5115, 13.069667], [5.035876, 0.0, -0.018638], [8.43015, 0.0, 4.721507], [11.830581, 0.0, 9.415269], [12.339258, 1.5115, -0.018872], [1.096395, 1.5115, 4.721507], [4.511004, 1.5115, 9.409769], [13.05775, 0.0, 4.68258], [16.472248, 0.0, 9.405034], [5.2688, -0.0, 14.141648], [5.71956, 1.5115, 4.680549], [9.138492, 1.5115, 9.405034], [12.448423, 1.5115, 14.182002], [14.644885, 0.0, 1.810283], [3.39771, 0.0, 6.538703], [6.807184, -0.0, 11.257099], [7.328272, 1.5115, 1.815311], [10.731465, 1.5115, 6.538703], [14.118636, 1.5115, 11.218038], [3.41586, 0.0, 2.848676], [6.837177, 0.0, 7.587839], [10.22793, -0.0, 12.293378], [10.751449, 1.5115, 2.85429], [14.170933, 1.5115, 7.587839], [3.0602, 1.5115, 12.231517], [13.37479, -0.0, 15.240111], [16.802803, 0.0, 20.0295], [5.562999, 0.0, 24.849064], [6.218732, 1.5115, 15.146291], [9.624527, 1.5115, 19.936094], [13.033761, 1.5115, 24.79212], [8.541577, -0.0, 15.219674], [11.951958, 0.0, 20.016812], [15.384403, 0.0, 24.820401], [15.928458, 1.5115, 15.410537], [4.697678, 1.5115, 20.213239], [8.143128, 1.5115, 25.042295], [3.802826, -0.0, 15.413504], [7.219054, 0.0, 20.200357], [10.638742, 0.0, 25.010088], [11.000027, 1.5115, 15.44095], [14.423432, 1.5115, 20.251013], [17.852192, 1.5115, 25.077174], [5.640807, -0.0, 17.573927], [9.050402, 0.0, 22.373658], [12.31837, -0.0, 27.262016], [12.785436, 1.5115, 17.683918], [16.20555, 1.5115, 22.495446], [19.62969, 1.5115, 27.311264], [15.234208, -0.0, 17.959838], [18.646009, 0.0, 22.770974], [7.454333, 0.0, 27.538534], [8.08025, 1.5115, 17.86905], [11.484183, 1.5115, 22.684581], [14.817936, 1.5115, 27.498881], [10.402592, -0.0, 17.905659], [13.816556, 0.0, 22.715766], [17.195202, -0.0, 27.533024], [17.618876, 1.5115, 17.873703], [6.373864, 1.5115, 22.686336], [9.908271, 1.5115, 27.540436], [15.267815, -0.0, 14.151173], [4.045444, 0.0, 18.952235], [7.475981, -0.0, 23.785254], [7.942841, 1.5115, 14.143506], [11.350982, 1.5115, 18.931514], [14.770328, 1.5115, 23.770163], [8.678237, -0.0, 18.930408], [12.095678, 0.0, 23.736287], [15.46652, -0.0, 28.534841], [15.865887, 1.5115, 18.974461], [19.280013, 1.5115, 23.781045], [2.298814, 1.5115, -0.055433], [10.176852, -0.0, 16.05817], [13.592156, 0.0, 20.856517], [17.013105, 0.0, 25.668128], [17.626421, 1.5115, 16.029643], [6.392455, 1.5115, 20.839101], [9.839777, 1.5115, 25.683983], [13.628655, -0.0, 17.088452], [17.040716, 0.0, 21.881472], [5.808182, 0.0, 26.704196], [6.48731, 1.5115, 16.984215], [9.899305, 1.5115, 21.775339], [13.183798, 1.5115, 26.66129]]}}, "run_times": ["r²SCAN relaxation of a strained layer in the DFT code, 2 runs (20 atoms): 17 to 43 s each on 16 vCPUs (AMD EPYC).", "r²SCAN bands and permittivity of a strained layer in the DFT code, 2 runs (20 atoms): 167 to 202 s each on 16 vCPUs (AMD EPYC).", "r²SCAN, HSE06, dielectric-dependent hybrid and spin–orbit levels of a strained layer in the DFT code, 2 runs (20 atoms): 42 to 53 s each on 16 vCPUs (AMD EPYC).", "r²SCAN relaxation of the superlattice (120 atoms): 124 s on 16 vCPUs (Intel Xeon)."]}